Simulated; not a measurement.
{"formula": "Cu2MnSnTe2Se2", "space_group": "C2", "property": "refractive index and optical absorption", "method": {"name": "r²SCAN+rVV10 by independent particles, moved to HSE06's gap, without excitons, local fields, phonons or spin–orbit coupling", "program": "dft", "known_error": "We have no test on magnets, and in our tests on 54 other crystals with direct gaps over 1.2 eV, it missed the refractive index measured below the gap by 3% on average."}, "notes": ["HSE06 can hold up moments and open a false gap in a compound that is really a metal, as many with one d electron or a mixed valence are.", "The onsets share the error of HSE06's gap. In our tests on 44 magnetic insulators of 3d metals, HSE06 missed the measured gap, mostly an edge of absorption, by 0.7 eV on average, and was usually too wide.", "The remaining notes are on the crystal's structure and ground state.", "r²SCAN+rVV10 can choose the wrong magnetic order, or give one to a crystal that really has none."], "caution": "Some of these results are doubtful; see the notes after them.", "values": {"refractive_index_at_long_wavelengths": 3.31, "electronic_permittivity": 10.9, "refractive_index_at_589_nm": 3.23, "refractive_index_at_589_nm_by_polarisation": {"along b": 3.05, "at 25° from c": 3.13, "at 51° from a": 3.5}, "birefringence_at_long_wavelengths": 0.294, "birefringence_at_589_nm": 0.45, "abbe_number": null, "onset_of_direct_absorption_at_1_per_μm_eV": 0.83, "onset_above_band_gap_eV": 0.03, "onset_of_direct_absorption_at_10_per_μm_eV": 1.46, "direct_absorption_at_589_nm_per_μm": 20, "efficiency_of_an_ideal_solar_cell_0.5_μm_thick_by_direct_absorption_percent": 25.4}, "structure": {"cell": {"a": 13.155, "b": 5.941, "c": 5.935, "beta": 116.25}, "sites": [["Cu", "4c", 0.2499, 0, 0.2749], ["Mn", "2a", 0, 0.4722, 0], ["Sn", "2b", 0, 0.0193, 0.5], ["Te", "4c", 0.1394, 0.7454, 0.8947], ["Se", "4c", 0.136, 0.2555, 0.3815]], "relaxed_in": "r²SCAN+rVV10", "starting_structure": "a calculated one from the Open Quantum Materials Database"}, "ground_state": {"method": "r²SCAN+rVV10", "program": "dft", "energy_above_hull_meV_per_atom": 54, "magnetic_order": "antiferromagnetic"}, "notes_on_the_results": {"notes": ["Every transition is moved up by 0.59 eV, which makes the least direct gap 0.81 eV, as in HSE06. That is also its band gap.", "The transition across r²SCAN+rVV10's least direct gap is allowed: its Kane energy 2|p|²/m is 1.30 eV, as a mean over polarisations. Another strong transition lies only 0.11 eV higher, and isn't counted.", "Some polarisation reaches 1 per μm at 0.81 eV, and at 0.94 eV all of them do, a spread of 0.13 eV. The first polarisation lies at 12° from a and the last at 39° from c, 90° apart.", "Up to 8 eV, the mean ε₂, smoothed, has peaks of 6.9 at 1.8 eV, 9.7 at 3.0 eV and 8.8 at 4.6 eV.", "Light of 589 nm lies above the direct gap, so the index there is the real part of a complex one, which we haven't tested and which can change fast with the wavelength. The mean index rises by 0.2236 from 656 to 486 nm, for an Abbe number of 10.0, which doesn't count, since the crystal absorbs at or near those wavelengths.", "Sunlight (AM1.5G) offers 54.1 mA/cm² above the band gap of 0.81 eV, of which a film 500 nm thick on a mirror, with no reflection at its front, absorbs 52.9. With only the radiative loss of a perfect absorber with that gap, a film's efficiency would be 25.4%. That is as uncertain as the absorption near the edge.", "The shift exceeds the gap that it corrects, so the strength of the absorption near the edge is uncertain. Where that absorption is strong, the index is uncertain too, even at long wavelengths. In a magnet one shift for all transitions is crude, and those within an ion's own shell, which colour many such crystals, are missing. If p, d or f levels of Te form a band edge, spin–orbit coupling mixes them, which can shrink the spread between polarisations.", "The remaining notes are on the crystal's structure and ground state.", "The ground state's band edges weren't searched for again with spin–orbit coupling, so its gap with that may be too wide.", "Calculated moments can open a gap as narrow as this crystal's in one that is really a metal, as r²SCAN's do in TaSe₂, though a real gap may also be wider."]}, "run_times": {"this_property": ["HSE06 single point with band energies, 2 runs (16 atoms, 25 k-points, bands at 5 k-points, spin-polarised): 2.3 to 2.8 min each on 16 vCPUs (AMD EPYC).", "PBEsol+U single point, 2 runs (16 atoms, 15 k-points, spin-polarised): 23 to 25 s each on 4 vCPUs (AMD EPYC).", "PBEsol+U search for the lowest filling of the orbitals (16 atoms, 15 k-points, spin-polarised, light settings): 51 s on 4 vCPUs (AMD EPYC).", "HSE06 single point with band energies (16 atoms, 25 k-points, bands at 5 k-points, spin-polarised): 16 min on 16 vCPUs (AMD EPYC).", "r²SCAN+rVV10 single point with independent-particle optics, 2 runs (16 atoms, 240 k-points, spin-polarised): 4.1 min (1 k-point for the optics, 31 empty bands) and 99 min (86 empty bands) on 16 vCPUs (AMD EPYC).", "Together these used 33 vCPU-hours."]}}